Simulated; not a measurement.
{"formula": "NbRhSn", "space_group": "F-43m", "property": "electronic permittivity and Born charges", "method": {"name": "HSE06 perturbation theory, with the ions held, on the structure from r²SCAN", "program": "dft", "known_error": "In our tests of HSE06 on 19 crystals without moments, the electronic permittivity was typically 2% from the measured one, and at worst 35% too low."}, "notes": ["The indices and the reflectance, at normal incidence, hold well below the gap and above the vibrations, and the polarisability is by Clausius and Mossotti's relation.", "The structure's stability wasn't tested in HSE06.", "The values leave out spin–orbit coupling.", "The remaining notes are on the crystal's structure and ground state.", "In an intermetallic compound, boride, carbide or silicide of a transition metal, the gap in r²SCAN can be too wide as well as too narrow."], "caution": "Some of these results are doubtful; see the notes after them.", "structure": {"cell": {"a": 6.165}, "sites": [["Nb", "4a", 0, 0, 0], ["Rh", "4c", 0.25, 0.25, 0.25], ["Sn", "4b", 0.5, 0.5, 0.5]], "relaxed_in": "r²SCAN", "starting_structure": "a calculated one from the Open Quantum Materials Database"}, "values": {"electronic_permittivity": 19.7, "refractive_index": 4.44, "principal_refractive_indices": [4.44, 4.44, 4.44], "birefringence": 0.0, "reflectance_below_the_gap": 0.4, "electronic_polarisability_Å3_per_formula_unit": 12.1, "electronic_permittivity_tensor": [[19.7, 0, 0], [0, 19.7, 0], [0, 0, 19.7]], "born_charges_e": [{"site": "Nb", "mean": 4.42}, {"site": "Rh", "mean": -5.88}, {"site": "Sn", "mean": 1.46}]}, "ground_state": {"method": "r²SCAN", "program": "dft", "energy_above_hull_meV_per_atom": 0, "magnetic_order": "none"}, "notes_on_the_results": {"notes": ["Where the gap without exact exchange is narrow or closed, as it is here, HSE06's electronic permittivity can be far off.", "The remaining notes are on the crystal's structure and ground state.", "Learned potentials relaxed some other structures of this formula and put them higher, and DFT didn't calculate them, so one may still be lower."]}, "run_times": {"this_property": ["HSE06 single point (3 atoms, 5×5×5 k-mesh): 6 s on 16 vCPUs (AMD EPYC).", "HSE06 DFPT permittivity and Born charges with their ground state (3 atoms, 5×5×5 k-mesh, further k-points of its own for the field's response): 28 s on 16 vCPUs (AMD EPYC).", "Together these used 9.1 vCPU-minutes."]}}